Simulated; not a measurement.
{"material": "Mo3Ge", "structure_type": "space group Pm-3n", "space_group": "Pm-3n (223)", "method": "Plane-wave PAW DFT, on a perfect, fully ordered crystal. r²SCAN, PBEsol and RPBE each relaxed it at 0 K within its space group, and searched its primitive cell for a lower electronic or magnetic state. Each keeps its own lattice. The main method is r²SCAN, whose lattice and moments any further method takes, with no such search. Spin–orbit coupling is left out unless it's named. Each film or square line is a flawless single crystal at 295 K, with the bulk's bands, and with walls that are assumed to scatter every electron diffusely. Grain boundaries, liners, surface states and confinement are left out, so the narrowest widths only show that model's limit. It's solved in the relaxation-time approximation, in which each state takes the transport time of the nearest patch of the Fermi surface in the bulk's full Boltzmann solution for scattering by phonons. A mean is over 192 evenly spread orientations, as for long grains in series.", "lab_check": "This model passed its lab check on elemental metals' films. With diffuse faces the main method differed from 16 measured rises in resistivity of thin single-crystal films, of 6 elemental metals and nearly all from one laboratory, by 39% on average (12 too low), where our limit for passing is 50%, and gave about half of the one magnet's. It differed from 12 less certain values by a factor of 1.5 on average. An earlier study of this model missed a stricter limit on more films. Lines are unchecked. No compound has a firm check.", "conventional_cell_by_method": {"r²SCAN": {"a_A": 4.9336}, "PBEsol": {"a_A": 4.9077}, "RPBE": {"a_A": 4.9824}}, "primitive_cell_in_r²SCAN": {"vectors_A": [[4.9336, 0.0, 0.0], [0.0, 4.9336, 0.0], [0.0, 0.0, 4.9336]], "fractional_sites": [["Mo", 0.25, 0.0, 0.5], ["Mo", 0.75, 0.0, 0.5], ["Mo", 0.5, 0.25, 0.0], ["Mo", 0.5, 0.75, 0.0], ["Mo", 0.0, 0.5, 0.25], ["Mo", 0.0, 0.5, 0.75], ["Ge", 0.0, 0.0, 0.0], ["Ge", 0.5, 0.5, 0.5]]}, "largest_difference_from_a_fuller_solution_on_the_Cartesian_axes_at_5_to_20_nm_percent": {"r²SCAN": 0.1, "PBEsol": 0.1, "RPBE": 0.1, "r²SCAN with spin–orbit coupling": 0.1}, "widths_nm": [2, 3, 4, 5, 7, 10, 15, 20, 30, 50], "mean_resistivity_uohm_cm": {"r²SCAN": {"bulk": 15.1, "film": [36.1, 29.6, 26.1, 24.0, 21.4, 19.4, 17.9, 17.2, 16.4, 15.9], "line": [60.2, 45.2, 37.6, 33.0, 27.7, 23.7, 20.7, 19.2, 17.7, 16.6]}, "PBEsol": {"bulk": 14.7, "film": [35.7, 29.2, 25.7, 23.5, 21.0, 19.0, 17.5, 16.7, 16.0, 15.4], "line": [59.9, 44.9, 37.3, 32.6, 27.3, 23.3, 20.3, 18.8, 17.3, 16.2]}, "RPBE": {"bulk": 16.9, "film": [38.6, 31.8, 28.2, 26.0, 23.3, 21.3, 19.7, 18.9, 18.2, 17.6], "line": [63.2, 47.8, 39.9, 35.2, 29.8, 25.7, 22.5, 21.0, 19.5, 18.4]}, "r²SCAN with spin–orbit coupling": {"bulk": 15.5, "film": [36.9, 30.2, 26.7, 24.5, 21.9, 19.9, 18.4, 17.6, 16.9, 16.3], "line": [61.3, 46.1, 38.3, 33.7, 28.3, 24.3, 21.2, 19.6, 18.2, 17.1]}}, "least_and_most_of_the_orientations_tried_in_r²SCAN_uohm_cm": {"film": {"5 nm": [22.4, 25.1], "10 nm": [18.8, 20.0], "20 nm": [16.9, 17.4]}, "line": {"5 nm": [31.4, 34.9], "10 nm": [23.1, 24.6], "20 nm": [18.9, 19.6]}}, "by_top_face_in_r²SCAN_uohm_cm": {"(001), with the current along [100]": {"film": {"5 nm": 25.1, "10 nm": 20.0, "20 nm": 17.4}, "line": {"5 nm": 34.9, "10 nm": 24.6, "20 nm": 19.6}}, "(001), with the current at right angles to [100]": {"film": {"5 nm": 25.1, "10 nm": 20.0, "20 nm": 17.4}, "line": {"5 nm": 34.9, "10 nm": 24.6, "20 nm": 19.6}}, "(110), with the current along [001]": {"film": {"5 nm": 24.4, "10 nm": 19.7, "20 nm": 17.3}, "line": {"5 nm": 34.6, "10 nm": 24.5, "20 nm": 19.5}}, "(110), with the current at right angles to [001]": {"film": {"5 nm": 22.4, "10 nm": 18.8, "20 nm": 16.9}, "line": {"5 nm": 32.7, "10 nm": 23.6, "20 nm": 19.1}}, "(111), with the current along [10-1]": {"film": {"5 nm": 23.4, "10 nm": 19.2, "20 nm": 17.1}, "line": {"5 nm": 32.7, "10 nm": 23.6, "20 nm": 19.1}}, "(111), with the current at right angles to [10-1]": {"film": {"5 nm": 23.4, "10 nm": 19.2, "20 nm": 17.1}, "line": {"5 nm": 32.6, "10 nm": 23.5, "20 nm": 19.1}}}, "mean_resistivity_of_a_10_nm_line": {"range_across_methods_as_percent_of_their_mean": 9.6, "over_copper's_in_the_same_functional": {"r²SCAN": 2.92, "PBEsol": 2.91, "RPBE": 2.96, "r²SCAN with spin–orbit coupling": 2.99}}, "mean_resistivity_of_a_5_nm_line": {"range_across_methods_as_percent_of_their_mean": 7.6, "over_copper's_in_the_same_functional": {"r²SCAN": 2.28, "PBEsol": 2.27, "RPBE": 2.28, "r²SCAN with spin–orbit coupling": 2.32}}, "run_times": ["r²SCAN relaxation of the crystal, with a search for lower electronic states, in the DFT code (8 atoms): 26 s on 32 vCPUs (AMD EPYC).", "PBEsol relaxation of the crystal, with a search for lower electronic states, in the DFT code (8 atoms): 38 s on 32 vCPUs (AMD EPYC 9755).", "RPBE relaxation of the crystal, with a search for lower electronic states, in the DFT code (8 atoms): 42 s on 32 vCPUs (AMD EPYC 9755).", "r²SCAN phonons and phonon-limited resistivity, in the DFT code (8 atoms): 47 s on one H100.", "PBEsol phonons and phonon-limited resistivity, in the DFT code (8 atoms): 35 s on one H100.", "RPBE phonons and phonon-limited resistivity, in the DFT code (8 atoms): 39 s on one H100.", "r²SCAN with spin–orbit coupling phonons and phonon-limited resistivity, in the DFT code (8 atoms): 132 s on one H100."]}